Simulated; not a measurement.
{"formula": "RhIrGe2", "space_group": "Pmn2_1", "property": "Bader charges", "method": {"name": "r²SCAN, with Bader's analysis of the density", "program": "our DFT code", "known_error": "In our tests on over 100 crystals, our DFT code's and VASP's mean charges of an element differed by 0.01 e in the median, and by about 0.3 e at most, in perchlorates, where our DFT code's match a calculation with all the electrons."}, "notes": ["A Bader charge is not an oxidation state: in a salt it's usually smaller, and in an alloy it also counts how the atoms share the space.", "Our own script averages the atoms' charges, and gives any maximum of the density on a bond between two like atoms of a non-metal or metalloid to those atoms.", "Electrons between the atoms, as in an electride, count as an atom's unless the density has a maximum there.", "The values leave out spin–orbit coupling."], "values": {"mean_charges_e": {"Rh": -0.37, "Ir": -0.67, "Ge": 0.52}, "mean_basin_volumes_Å3": {"Rh": 16.3, "Ir": 18.8, "Ge": 13.2}}, "structure": {"cell": {"a": 3.466, "b": 5.615, "c": 6.323}, "sites": [["Rh", "2a", 0, 0.2469, 0], ["Ir", "2a", 0, 0.7461, 0.0862], ["Ge", "2a", 0, 0.0566, 0.366], ["Ge", "2a", 0, 0.5561, 0.7201]], "relaxed_in": "r²SCAN", "starting_structure": "a calculated one from the Open Quantum Materials Database"}, "ground_state": {"method": "r²SCAN", "program": "our DFT code", "energy_above_hull_meV_per_atom": 0, "magnetic_order": "none"}, "run_times": {"this_property": ["Our DFT code, r²SCAN single point with Bader charges (8 atoms, 672 k-points): 57 s on 4 vCPUs (AMD EPYC)."]}}